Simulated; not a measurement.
{"formula": "MgPt2Sn2", "space_group": "C2/m", "property": "relaxed structure and formation energy", "method": {"name": "r²SCAN", "program": "our DFT code", "known_error": "On alloys and other crystals with few anions or none in our tests, it missed measured formation enthalpies by 0.05 eV per atom and volumes by 1.5% on average. Its competing phases and elements may have used any of our builds. Put on one zero, their energies agreed within 0.13 meV per atom in nine of ten, but about one magnetic run in fifty ended in another state."}, "notes": ["The values with spin–orbit coupling rest on a further run, with no atom moved. All the others leave it out. In our tests on six compounds, our DFT code and VASP differed by 0.01 eV per atom on average in the coupling's effect on the formation energy.", "The hull is built from a list of measured and predicted phases of these elements, in the same method. Most of those were relaxed by a learned potential and then loosely by DFT, which in a few left the potential's cell as it was.", "In our tests the cohesive energies of 22 transition metals missed by 0.4 eV per atom on average, and a compound carries its elements' errors in proportion.", "The states at the Fermi level are averaged over about 0.1 eV.", "The formation energy is relative to hcp Mg, fcc Pt and grey Sn.", "r²SCAN puts grey tin, the reference for Sn, about 0.1 eV per atom too far below white tin, the metal (against the real difference in Mehl et al., arXiv:2010.07168). So a metal's formation energy can be about 0.1 eV too high for each Sn atom, as our fit to measured intermetallics also finds, with a wide scatter. That changes its energy above the hull only where elemental Sn is a competing phase."], "structure": {"cell": {"a": 6.43, "b": 7.222, "c": 4.96, "beta": 107.49}, "sites": [["Mg", "2a", 0, 0, 0], ["Pt", "4h", 0, 0.1915, 0.5], ["Sn", "4i", 0.37, 0, 0.7078]], "relaxed_in": "r²SCAN", "before_relaxation": {"source": "a guess, made by putting other elements into a known structure and scaling its cell", "space_group": "C2/m", "cell": {"a": 6.047, "b": 7.525, "c": 5.272, "beta": 114.91}, "sites": [["Mg", "2a", 0, 0, 0], ["Pt", "4h", 0, 0.2084, 0.5], ["Sn", "4i", 0.3963, 0, 0.7253]]}}, "values": {"formation_energy_eV_per_atom": -0.45, "energy_above_hull_meV_per_atom": 232, "cohesive_energy_eV_per_atom": 4.37, "band_gap_eV": 0.0, "states_at_fermi_level_per_eV_per_atom": 0.25, "unenhanced_sommerfeld_coefficient_mJ_per_K2_per_mol_of_atoms": 0.6, "density_g_per_cm3": 9.86, "volume_Å3_per_atom": 21.97, "magnetic_order": "none", "formation_energy_with_spin_orbit_eV_per_atom": -0.417, "band_gap_with_spin_orbit_eV": 0.0, "states_at_fermi_level_with_spin_orbit_per_eV_per_atom": 0.26, "dimensions_of_bonding": 3, "is_polar": false, "nearest_neighbours_Å": {"Pt–Sn": 2.68, "Mg–Pt": 2.84}, "neighbours": {"Mg": "4 Pt at 2.84 Å and 2 Sn at 3.14 Å [2 more Sn at 3.60 Å]", "Pt": "4 Sn (2 at 2.68 and 2 at 2.69 Å), 3 Pt (1 at 2.77 and 2 at 3.32 Å) and 2 Mg at 2.84 Å", "Sn": "4 Pt (2 at 2.68 and 2 at 2.69 Å), 2 Sn at 2.88 and 3.02 Å and 1 Mg at 3.14 Å [1 more Mg at 3.60 Å]"}, "lowest_mixture_of_other_formulas": [{"formula": "MgPtSn", "space_group": "F-43m", "share_of_atoms": 0.6, "formation_energy_eV_per_atom": -0.731, "structure_is_from": "OQMD"}, {"formula": "PtSn", "space_group": "P6_3/mmc", "share_of_atoms": 0.4, "formation_energy_eV_per_atom": -0.607, "structure_is_from": "the Materials Project"}], "energy_above_that_mixture_meV_per_atom": 232}, "notes_on_the_results": {"notes": ["DFT reaches this structure both by itself and after a learned potential has taken the relaxation's first steps. No distortion of lower symmetry was looked for, except any that an order of spins or orbitals brings, so the crystal may be unstable against one.", "Another structure of this formula, one from Alexandria in space group Pmmn, lies 180 meV per atom below the crystal. That structure has a formation energy of −0.630 eV per atom and 19.8 Å³ per atom, and is listed with 10 atoms in its primitive cell. On its own mesh of k-points, that structure's gap is zero in r²SCAN.", "No lower state came from starting with parallel spins."]}, "run_times": {"relaxation_and_ground_state": ["The learned potential PET-MAD, first guess at the structure, which DFT may not use (5 atoms): 16 s on 4 vCPUs (AMD EPYC).", "Our DFT code, r²SCAN single point, 6 runs (5 atoms): from 6 s (288 k-points, light settings) to 27 s (800 k-points) on 4 vCPUs (Intel Xeon), summing to 95 s.", "Our DFT code, r²SCAN relaxation, 2 runs (5 atoms, 6 steps): 8 s (360 k-points) and 10 s (800 k-points) on 16 vCPUs (AMD EPYC).", "Our DFT code, r²SCAN relaxation, 2 runs (5 atoms, 144 k-points): 13 s (4 steps) and 25 s (7 steps) on 4 vCPUs (Intel Xeon).", "Our DFT code, r²SCAN single point with band energies (5 atoms, 378 k-points, bands at 573 k-points): 6 s on 16 vCPUs (AMD EPYC).", "Our DFT code, r²SCAN single point with density of states (5 atoms, 192 k-points, 1,536-point k-mesh for the density of states): 6 s on 16 vCPUs (AMD EPYC).", "Our DFT code, r²SCAN+SOC single point with density of states (5 atoms, 192 k-points, 1,536-point k-mesh for the density of states): 16 s on 16 vCPUs (AMD EPYC).", "Together these used 22 vCPU-minutes."]}}